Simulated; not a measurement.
{"formula": "NiPt4Cu", "space_group": "P4/mmm", "property": "magnetocrystalline anisotropy and orbital moments", "method": {"name": "r²SCAN with spin–orbit coupling, in the projected form, by second variation, summed by tetrahedra", "program": "dft", "known_error": "On 20 ferromagnetic metals in our tests, given their measured structures and orders, it had the measured easy direction for 16 and the anisotropy constant within a factor of two for 10, but another order can reverse its sign. r²SCAN has no unique form for spins that can tilt. On 60 random magnets with small cells, in the DFT code but with smearing, older PAW data and coarser k-meshes, the spin–orbit part in its multicollinear form, which we trust less, differed from the projected form's by a median of 21%, and had the other sign for 6. In the projected form, second variation came within 10% of self-consistent runs for 56 of the 58 of those that had both."}, "notes": ["With so heavy an element, second variation can be a third off a self-consistent result.", "The anisotropy is for 0 K, and includes the dipolar energy. We haven't tested the orbital moments against measurements.", "An element's sites are numbered as they come in the structure.", "The remaining notes are on the crystal's structure and ground state.", "r²SCAN can give a metal moments that are too large, or that the real one lacks, and can choose the wrong order."], "values": {"anisotropy_constant_MJ_per_m3": -2.58, "anisotropy_energy_meV_per_magnetic_atom": -1.4, "easy_plane_at_right_angles_to": "c", "direction_is_clear_of_the_k_point_error": true, "field_that_turns_it_out_of_the_plane_T": 24, "spin_magnetisation_T": 0.27, "orbital_moments_μB": {"spins along c": {"Ni": 0.021, "Pt1": 0.027, "Pt2": 0.071, "Cu": -0.003}, "spins along a": {"Ni": 0.0, "Pt1": 0.027, "Pt2": 0.087, "Cu": -0.003}}}, "structure": {"cell": {"a": 2.741, "c": 11.15}, "sites": [["Ni", "1a", 0, 0, 0], ["Pt", "2g", 0, 0, 0.3392], ["Pt", "2h", 0.5, 0.5, 0.1551], ["Cu", "1d", 0.5, 0.5, 0.5]], "relaxed_in": "r²SCAN", "starting_structure": "a calculated one from the Alexandria database"}, "ground_state": {"method": "r²SCAN", "program": "dft", "energy_above_hull_meV_per_atom": 16, "magnetic_order": "ferromagnetic"}, "notes_on_the_results": {"notes": ["Spin–orbit coupling is added to the collinear state by second variation. In r²SCAN the spin moments within atomic spheres are Ni 1.10, Pt1 0.13, Pt2 0.34, Cu 0.04 μB. The magnetic atoms are taken to be those of Ni.", "The spins lie in the plane at right angles to c. Along c they cost 1.35 meV per magnetic atom more, so K = −2.58 MJ/m³, to within about 0.09 from the k-points and how they are summed.", "In meV per magnetic atom, the energy along a less that along c is made of −1.25 from spin–orbit coupling in second variation with smearing, −0.08 from removing the smearing and −0.01 from the dipolar fields between the atoms (without a sample's shape). Half the change in each element's spin–orbit energy is Ni +0.30, Pt −1.02, Cu −0.05. That splits what two elements cause together equally between them, and would add up to the first part if second order were exact. Here the shares add up to −0.76, which is far from it, so they are at best a rough guide to which element causes the anisotropy.", "Orbital moments are means over a site's atoms, projected on orthogonalised (Löwdin) atomic orbitals, in second variation, and positive where parallel to the atom's spin.", "As a magnet it has no easy axis, and so no magnetic hardness.", "The dipolar part is summed over the spin density of the run without spin–orbit coupling. It leaves out each atom's field on itself, taking an atom to be all the points that lie nearest to it.", "In its projected form, r²SCAN sees the spin density only along the direction that is being tested, so a tilt of the spins away from that direction has no exchange field.", "The finest k-mesh has 17,496 points. The directions' energies are summed on it by tetrahedra, which have no smearing but converge more slowly with the k-mesh. The density, the spin and orbital moments and the elements' shares have a Gaussian smearing of 0.1 eV. The PAW data and the cutoff, of 627 eV, are the defaults of the DFT code."]}, "run_times": {"this_property": ["r²SCAN single point (6 atoms, 648 k-points, spin-polarised): 83 s on 4 vCPUs (Intel Xeon).", "NumPy and SciPy, dipolar sum over the spin density: 9 s on 4 vCPUs (Intel Xeon).", "r²SCAN single point with force-theorem magnetic anisotropy, continued from the converged state, 2 runs (6 atoms, 648 k-points, spin-polarised): 9.0 min (5,184-point k-mesh for the non-self-consistent bands) and 22 min (17,496-point k-mesh for the non-self-consistent bands) on 4 vCPUs (Intel Xeon).", "Together these used 2.2 vCPU-hours."]}}